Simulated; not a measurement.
{"formula": "C16H15Cl2NO2S", "space_group": "P-1", "property": "electric field gradients and quadrupole couplings", "method": {"name": "r²SCAN+rVV10", "program": "dft", "known_error": "In our tests on 74 crystals, 83 quadrupole couplings of various elements lay typically 10% from the measured ones, and within 25% four times in five, though small ones can be far off."}, "notes": ["The gradients are for atoms at rest. Vzz is the tensor's principal value of largest size. A coupling is the size of eQVzz/h, for the isotope's tabulated quadrupole moment Q (Stone, IAEA, INDC(NDS)-0833, 2021). A site's number counts its element's sites in the structure's order.", "Our tests had no ²H, and no ¹⁴N in a molecule. Where water or a CH₃, NH₃ or NH₄ group turns, a measured coupling is an average, and can be far smaller.", "The remaining notes are on the crystal's structure and ground state.", "In a crystal of molecules, the gap in r²SCAN+rVV10 was typically 35 to 45% narrower than by G₀W₀ in our tests."], "values": {"sites": {"C1": {"Vzz_1e21_V_per_m2": -3.09, "asymmetry": 0.71}, "C2": {"Vzz_1e21_V_per_m2": 3.49, "asymmetry": 0.11}, "C3": {"Vzz_1e21_V_per_m2": 0.82, "asymmetry": 0.3}, "C4": {"Vzz_1e21_V_per_m2": 3.03, "asymmetry": 0.14}, "C5": {"Vzz_1e21_V_per_m2": 2.84, "asymmetry": 0.08}, "C6": {"Vzz_1e21_V_per_m2": 2.98, "asymmetry": 0.06}, "C7": {"Vzz_1e21_V_per_m2": 3.0, "asymmetry": 0.13}, "C8": {"Vzz_1e21_V_per_m2": 3.55, "asymmetry": 0.21}, "C9": {"Vzz_1e21_V_per_m2": 2.6, "asymmetry": 0.55}, "C10": {"Vzz_1e21_V_per_m2": 3.5, "asymmetry": 0.33}, "C11": {"Vzz_1e21_V_per_m2": 3.19, "asymmetry": 0.26}, "C12": {"Vzz_1e21_V_per_m2": 3.2, "asymmetry": 0.06}, "C13": {"Vzz_1e21_V_per_m2": 3.2, "asymmetry": 0.22}, "C14": {"Vzz_1e21_V_per_m2": 2.81, "asymmetry": 0.16}, "C15": {"Vzz_1e21_V_per_m2": 2.75, "asymmetry": 0.05}, "C16": {"Vzz_1e21_V_per_m2": -2.17, "asymmetry": 0.41}, "H1": {"Vzz_1e21_V_per_m2": 2.79, "asymmetry": 0.04, "isotope": "2H", "quadrupole_coupling_size_MHz": 0.193, "highest_NQR_line_MHz": 0.147}, "H2": {"Vzz_1e21_V_per_m2": 2.89, "asymmetry": 0.06, "isotope": "2H", "quadrupole_coupling_size_MHz": 0.2, "highest_NQR_line_MHz": 0.152}, "H3": {"Vzz_1e21_V_per_m2": 2.76, "asymmetry": 0.02, "isotope": "2H", "quadrupole_coupling_size_MHz": 0.191, "highest_NQR_line_MHz": 0.144}, "H4": {"Vzz_1e21_V_per_m2": 2.84, "asymmetry": 0.1, "isotope": "2H", "quadrupole_coupling_size_MHz": 0.196, "highest_NQR_line_MHz": 0.152}, "H5": {"Vzz_1e21_V_per_m2": 2.84, "asymmetry": 0.06, "isotope": "2H", "quadrupole_coupling_size_MHz": 0.196, "highest_NQR_line_MHz": 0.15}, "H6": {"Vzz_1e21_V_per_m2": 2.8, "asymmetry": 0.06, "isotope": "2H", "quadrupole_coupling_size_MHz": 0.194, "highest_NQR_line_MHz": 0.148}, "H7": {"Vzz_1e21_V_per_m2": 2.8, "asymmetry": 0.04, "isotope": "2H", "quadrupole_coupling_size_MHz": 0.193, "highest_NQR_line_MHz": 0.147}, "H8": {"Vzz_1e21_V_per_m2": 2.93, "asymmetry": 0.06, "isotope": "2H", "quadrupole_coupling_size_MHz": 0.202, "highest_NQR_line_MHz": 0.155}, "H9": {"Vzz_1e21_V_per_m2": 2.89, "asymmetry": 0.06, "isotope": "2H", "quadrupole_coupling_size_MHz": 0.2, "highest_NQR_line_MHz": 0.152}, "H10": {"Vzz_1e21_V_per_m2": 2.79, "asymmetry": 0.06, "isotope": "2H", "quadrupole_coupling_size_MHz": 0.193, "highest_NQR_line_MHz": 0.147}, "H11": {"Vzz_1e21_V_per_m2": 2.58, "asymmetry": 0.06, "isotope": "2H", "quadrupole_coupling_size_MHz": 0.178, "highest_NQR_line_MHz": 0.136}, "H12": {"Vzz_1e21_V_per_m2": 2.85, "asymmetry": 0.06, "isotope": "2H", "quadrupole_coupling_size_MHz": 0.197, "highest_NQR_line_MHz": 0.15}, "H13": {"Vzz_1e21_V_per_m2": 2.61, "asymmetry": 0.08, "isotope": "2H", "quadrupole_coupling_size_MHz": 0.18, "highest_NQR_line_MHz": 0.139}, "H14": {"Vzz_1e21_V_per_m2": 2.85, "asymmetry": 0.07, "isotope": "2H", "quadrupole_coupling_size_MHz": 0.197, "highest_NQR_line_MHz": 0.151}, "H15": {"Vzz_1e21_V_per_m2": 2.85, "asymmetry": 0.07, "isotope": "2H", "quadrupole_coupling_size_MHz": 0.197, "highest_NQR_line_MHz": 0.151}, "O1": {"Vzz_1e21_V_per_m2": 11.7, "asymmetry": 0.11, "isotope": "17O", "quadrupole_coupling_size_MHz": 7.24, "highest_NQR_line_MHz": 2.17}, "O2": {"Vzz_1e21_V_per_m2": 11.6, "asymmetry": 0.27, "isotope": "17O", "quadrupole_coupling_size_MHz": 7.17, "highest_NQR_line_MHz": 2.12}, "N": {"Vzz_1e21_V_per_m2": -11.4, "asymmetry": 0.11, "isotope": "14N", "quadrupole_coupling_size_MHz": 5.62, "highest_NQR_line_MHz": 4.36}, "S": {"Vzz_1e21_V_per_m2": 5.13, "asymmetry": 0.16, "isotope": "33S", "quadrupole_coupling_size_MHz": 8.6, "highest_NQR_line_MHz": 4.32}, "Cl1": {"Vzz_1e21_V_per_m2": 36.1, "asymmetry": 0.15, "Vzz_axis": "towards a neighbouring C", "isotope": "35Cl", "quadrupole_coupling_size_MHz": 71.4, "highest_NQR_line_MHz": 35.8}, "Cl2": {"Vzz_1e21_V_per_m2": 34.4, "asymmetry": 0.09, "Vzz_axis": "towards a neighbouring C", "isotope": "35Cl", "quadrupole_coupling_size_MHz": 67.9, "highest_NQR_line_MHz": 34.0}}}, "structure": {"cell": {"a": 8.212, "b": 9.001, "c": 10.551, "alpha": 92.44, "beta": 100.12, "gamma": 92.24}, "sites": [["C", "2i", 0.0398, 0.4113, 0.3381], ["C", "2i", 0.1235, 0.6146, 0.6742], ["C", "2i", 0.1333, 0.9209, 0.1875], ["C", "2i", 0.1724, 0.1331, 0.5953], ["C", "2i", 0.2067, 0.2623, 0.6742], ["C", "2i", 0.2538, 0.1506, 0.1055], ["C", "2i", 0.2682, 0.1001, 0.5024], ["C", "2i", 0.2783, 0.0136, 0.1619], ["C", "2i", 0.3379, 0.3598, 0.6603], ["C", "2i", 0.3859, 0.4968, 0.7474], ["C", "2i", 0.3859, 0.2386, 0.081], ["C", "2i", 0.3991, 0.1969, 0.4879], ["C", "2i", 0.4263, 0.9474, 0.8301], ["C", "2i", 0.4335, 0.326, 0.5667], ["C", "2i", 0.4396, 0.9654, 0.1924], ["C", "2i", 0.4541, 0.8109, 0.8853], ["H", "2i", 0.037, 0.9916, 0.2115], ["H", "2i", 0.0708, 0.0572, 0.6066], ["H", "2i", 0.0794, 0.8522, 0.1014], ["H", "2i", 0.1254, 0.3745, 0.4194], ["H", "2i", 0.1315, 0.288, 0.7465], ["H", "2i", 0.1296, 0.1898, 0.0827], ["H", "2i", 0.1694, 0.8454, 0.2647], ["H", "2i", 0.2416, -0.0009, 0.4416], ["H", "2i", 0.3016, 0.985, 0.8063], ["H", "2i", 0.365, 0.3448, 0.0378], ["H", "2i", 0.4562, 0.466, 0.8395], ["H", "2i", 0.4738, 0.1714, 0.4154], ["H", "2i", 0.4664, 0.5717, 0.7038], ["H", "2i", 0.461, 0.8586, 0.2348], ["H", "2i", 0.463, 0.5993, 0.4429], ["O", "2i", 0.1407, 0.7852, 0.8999], ["O", "2i", 0.3343, 0.6077, 0.0153], ["N", "2i", 0.2416, 0.5754, 0.7768], ["S", "2i", 0.2837, 0.6974, 0.9069], ["Cl", "2i", 0.1289, 0.5021, 0.2266], ["Cl", "2i", 0.1956, 0.709, 0.5506]], "relaxed_in": "r²SCAN+rVV10", "starting_structure": "a measured one from the Crystallography Open Database"}, "ground_state": {"method": "r²SCAN+rVV10", "program": "dft", "energy_above_hull_meV_per_atom": 267, "magnetic_order": "none"}, "notes_on_the_results": {"notes": ["By Löwdin's projections, Cl1's p orbital along the axis of Vzz holds 1.25 electrons, and the two across it 1.92 each on average; Cl2's p orbital along the axis of Vzz holds 1.29 electrons, and the two across it 1.93 each on average. These counts move charge from anions to cations, so they compare only between sites with like neighbours, and to about 0.03 electron. In our tests such counts followed large changes of a gradient, but not always those of about 10%."]}, "run_times": {"this_property": ["r²SCAN+rVV10 single point with electric field gradients (74 atoms, 48 k-points): 64 s on 16 vCPUs (Intel Xeon).", "r²SCAN+rVV10 single point (74 atoms, 48 k-points): 46 s on 16 vCPUs (Intel Xeon).", "Together these used 29 vCPU-minutes."]}}